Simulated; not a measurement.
{"formula": "LaNi2PN", "space_group": "Cmcm", "property": "plasma frequency and Fermi velocity", "method": {"name": "r²SCAN", "program": "The DFT code and BoltzTraP2 26.3.1", "known_error": "In our tests on 28 metals, its plasma frequencies missed the measured ones by 13% in the median and were mostly too high, most of all in the magnets Fe and FeSn, at 1.7 and 2.6 times the measured."}, "notes": ["BoltzTraP2 interpolated the bands from 1687 irreducible k-points. The sums over the Fermi surface are at 300 K, without spin–orbit coupling. The plasma frequency is Drude's, unscreened. All electrons are taken to have one mean free path λ, which isn't calculated. Correlations that make electrons heavier are left out."], "structure": {"cell": {"a": 3.637, "b": 11.182, "c": 6.744}, "sites": [["La", "4c", 0, 0.4589, 0.25], ["Ni", "8f", 0, 0.1762, 0.0563], ["P", "4c", 0, 0.7306, 0.25], ["N", "4a", 0, 0, 0]], "relaxed_in": "r²SCAN", "starting_structure": "a calculated one from the Alexandria database"}, "values": {"plasma_frequency_eV": 3.28, "rms_fermi_velocity_1e5_m_per_s": 3.01, "resistivity_times_mean_free_path_1e-16_ohm_m2": 14.8, "lowest_plasma_frequency_eV": 3.02, "highest_plasma_frequency_eV": 3.5, "resistivity_times_mean_free_path_along_best_axis_1e-16_ohm_m2": 12.8, "resistivity_times_mean_free_path_along_worst_axis_1e-16_ohm_m2": 18.6}, "ground_state": {"method": "r²SCAN", "program": "dft", "energy_above_hull_meV_per_atom": 101, "magnetic_order": "none"}, "notes_on_the_results": {"notes": ["The plasma frequency is 3.50 eV along a, 3.29 along c and 3.02 along b, with a root mean square of 3.28. On their own k-mesh, these sums have 0.62 states per eV and atom at the Fermi level.", "The resistivity times λ is 12.8 × 10⁻¹⁶ Ω m² along a, 14.3 along c and 18.6 along b, with a harmonic mean of 14.8."]}, "run_times": {"this_property": ["r²SCAN single point with band energies (10 atoms, 324 k-points, bands at 102 k-points): 24 s on 4 vCPUs (Intel Xeon).", "r²SCAN single point with band energies, 7 runs (10 atoms, 324 k-points): from 14 s (bands at 258 k-points) to 18 s (bands at 844 k-points) on 16 vCPUs (AMD EPYC), summing to 1.9 min.", "BoltzTraP2, band interpolation and Boltzmann transport, 4 runs (10 atoms, 7 bands): from 3 s (102 irreducible k-points) to 12 s (1,687 irreducible k-points) on 4 vCPUs (Intel Xeon), summing to 23 s.", "Together these used 34 vCPU-minutes."]}}